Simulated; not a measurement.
{"formula": "Sr4CoSbO8", "space_group": "Cmmm", "property": "relaxed structure and formation energy", "method": {"name": "r²SCAN+U (U = 2.3 eV on Co)", "program": "dft", "known_error": "On oxides and halides with a U in our tests, it missed measured formation enthalpies by 0.03 eV per atom and volumes by 1% on average. Its competing phases and elements may have used any of our builds. Put on one zero, their energies agreed within 0.13 meV per atom in nine of ten, but about one magnetic run in fifty ended in another state."}, "notes": ["A learned potential took the relaxation's first steps, and DFT finished it. No distortion of lower symmetry was looked for, except any that an order of spins or orbitals brings, so the crystal may be unstable against one.", "The values with spin–orbit coupling rest on a further run, with no atom moved and the spins started along c. All the others leave it out.", "The hull is built from a list of measured and predicted phases of these elements, in the same method. Most of those were relaxed by a learned potential and then loosely by DFT, which in a few left the potential's cell as it was.", "The energies of the metals with a U, and of O₂, F₂ and Cl₂, each have a shift that is fitted to measured formation enthalpies.", "A label such as Sr1 counts that element's sites, in the structure's order.", "The formation energy is relative to fcc Sr (ferromagnetic in r²SCAN, unlike the real metal; the moments lower that metal by about 8 meV per Sr atom), Co's fitted energy, rhombohedral Sb and O₂'s fitted energy.", "Our list of phases has no other structure of this formula, so none was compared.", "Its gap is called direct or indirect in the zone of the magnetic cell, which is twice as large as the crystal's primitive cell and folds its bands.", "In our tests on oxides, the gap in r²SCAN with a U missed measured ones by 0.5 eV on average, and was about as often too wide as too narrow.", "r²SCAN+U can choose the wrong magnetic order, or give one to a crystal that really has none."], "caution": "Some of these results are doubtful; see the notes after them.", "structure": {"cell": {"a": 5.641, "b": 12.405, "c": 5.635}, "sites": [["Sr", "4i", 0, 0.3553, 0], ["Sr", "4j", 0, 0.142, 0.5], ["Co", "2a", 0, 0, 0], ["Sb", "2c", 0.5, 0, 0.5], ["O", "4i", 0, 0.1568, 0], ["O", "4j", 0, 0.3383, 0.5], ["O", "8o", 0.2547, 0, 0.2549]], "relaxed_in": "r²SCAN+U (U = 2.3 eV on Co)", "before_relaxation": {"source": "a calculated one, made by putting other elements into a structure from the Materials Project or the Crystallography Open Database and relaxing it with the learned potential PET-OMat", "space_group": "Cmmm", "cell": {"a": 5.708, "b": 12.482, "c": 5.7}, "sites": [["Sr", "4i", 0, 0.3554, 0], ["Sr", "4j", 0, 0.142, 0.5], ["Co", "2a", 0, 0, 0], ["Sb", "2c", 0.5, 0, 0.5], ["O", "4i", 0, 0.157, 0], ["O", "4j", 0, 0.3374, 0.5], ["O", "8o", 0.2541, 0, 0.2539]]}}, "values": {"formation_energy_eV_per_atom": -2.547, "energy_above_hull_meV_per_atom": 0, "band_gap_eV": 1.82, "gap_is_direct": false, "least_direct_gap_eV": 1.88, "density_g_per_cm3": 5.55, "volume_Å3_per_atom": 14.08, "magnetic_order": "antiferromagnetic", "kind_of_order_is_decided_in_this_method": false, "net_moment_μB_per_formula_unit": 0.0, "formation_energy_with_spin_orbit_eV_per_atom": -2.544, "band_gap_with_spin_orbit_eV": 1.81, "dimensions_of_bonding": 3, "is_polar": false, "nearest_neighbours_Å": {"Co–O": 1.94, "Sb–O": 1.96, "Sr–O": 2.43}, "neighbours": {"Sr1 and Sr2": "9 O at 2.43 to 2.83 Å", "Co": "6 O (2 at 1.94 and 4 at 2.03 Å) [CoO₆ octahedron]", "Sb": "6 O (4 at 1.96 and 2 at 2.01 Å) [SbO₆ octahedron]", "O1": "1 Co at 1.94 Å and 5 Sr (1 at 2.46 and 4 at 2.82 Å)", "O2": "1 Sb at 2.01 Å and 5 Sr (1 at 2.43 and 4 at 2.83 Å)", "O3": "1 Sb at 1.96 Å, 1 Co at 2.03 Å (Sb–O–Co 180°) and 4 Sr (2 at 2.66 and 2 at 2.68 Å)"}, "shortest_distances_of_other_pairs_Å": {"Sr–Co": 3.32, "Sr–Sb": 3.33, "Sr–Sr": 3.52, "Co–Sb": 3.99}, "lowest_mixture_of_other_formulas": [{"formula": "Sr6Sb2O11", "space_group": "P1", "share_of_atoms": 0.679, "formation_energy_eV_per_atom": -2.74, "structure_is_by_analogy": true}, {"formula": "Sr3Co2O6", "space_group": "R-3c", "share_of_atoms": 0.196, "formation_energy_eV_per_atom": -2.286, "structure_is_from": "the Materials Project"}, {"formula": "SrCo2O4", "space_group": "Pmmn", "share_of_atoms": 0.125, "formation_energy_eV_per_atom": -1.83, "structure_is_by_analogy": true}], "energy_above_that_mixture_meV_per_atom": -10}, "notes_on_the_results": {"notes": ["Through its 9 O, Sr1 shares faces with 5 Sr, 2 Co and 2 Sb, edges with 4 Sr, and corners with 8 Sr and 1 Co. Through its 9 O, Sr2 shares faces with 5 Sr, 2 Co and 2 Sb, edges with 4 Sr, and corners with 8 Sr and 1 Sb. Through its 6 O, Co shares faces with 8 Sr, and corners with 2 Sr and 4 Sb. Through its 6 O, Sb shares faces with 8 Sr, and corners with 2 Sr and 4 Co.", "Occupations of the d shells' natural orbitals, out of 1 for each spin, with U = 2.3 eV on Co: Co, majority 1.00 × 3, 0.99 × 2 and minority 1.00, 0.41, 0.18, 0.17 × 2.", "The electrons with a U may settle in several states, and this is the lowest that a search found in this cell."]}, "run_times": {"relaxation_and_ground_state": ["The learned potential PET-OMat, first guess at the structure, which DFT may not use (14 atoms): 6 s on 4 vCPUs (Intel Xeon).", "r²SCAN+U single point, 15 runs: from 7 s (14 atoms, 48 k-points, light settings) to 19 s (28 atoms, 24 k-points, spin-polarised, light settings) on 4 vCPUs (AMD EPYC), summing to 3.9 min.", "r²SCAN+U single point, 5 runs (spin-polarised): from 8 s (28 atoms, 24 k-points, light settings) to 30 s (28 atoms, 120 k-points) on 16 vCPUs (AMD EPYC), summing to 77 s.", "r²SCAN+U search for the lowest filling of the orbitals, 4 runs (spin-polarised, light settings): from 16 s (28 atoms, 12 k-points) to 3.2 min (14 atoms, 3×3×3 k-mesh) on 4 vCPUs (AMD EPYC), summing to 4.5 min.", "r²SCAN+U relaxation, 4 runs (14 atoms, spin-polarised): from 14 s (48 k-points, 5 steps) to 26 s (5×5×5 k-mesh, 5 steps) on 16 vCPUs (AMD EPYC), summing to 77 s.", "r²SCAN+U relaxation (14 atoms, 48 k-points, 6 steps): 13 s on 4 vCPUs (AMD EPYC).", "r²SCAN+U single point with band energies, 3 runs (28 atoms, spin-polarised): from 15 s (18 k-points, bands at 11 k-points) to 52 s (120 k-points, bands at 81 k-points) on 16 vCPUs (AMD EPYC), summing to 96 s.", "r²SCAN+U+SOC single point with band energies (28 atoms, 18 k-points, bands at 11 k-points): 2.3 min on 16 vCPUs (AMD EPYC).", "Together these used 2.3 vCPU-hours."]}}